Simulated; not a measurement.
{"formula": "CuC3N2H4Cl3", "space_group": "P-1", "property": "band gap", "method": {"name": "HSE06, without phonons or spin–orbit coupling", "program": "dft", "known_error": "In our tests on 44 magnetic insulators of 3d metals, HSE06 missed the measured gap, mostly an edge of absorption, by 0.7 eV on average, and was usually too wide."}, "notes": ["Excitations within a partly filled d shell can absorb light far below this gap.", "Coordinates of k are in the reciprocal axes of the conventional cell.", "The remaining notes are on the crystal's structure and ground state.", "r²SCAN binds monovalent Cu in halides too weakly against divalent Cu and the metal, by 0.3 to 0.5 eV for each Cu atom in our tests against measurement. So it makes the real CuCl, CuBr and CuI unstable, and halides with less Cu too stable.", "r²SCAN+rVV10 can choose the wrong magnetic order, or give one to a crystal that really has none."], "values": {"band_gap_eV": 2.92, "gap_type": "indirect, but nearly direct", "valence_top_at": "zone-boundary point k = (0.5, 0, −0.5)", "conduction_bottom_at": "zone-boundary point k = (0.5, 0, 0)", "least_direct_gap_eV": 2.94, "least_direct_gap_at": "zone-boundary point k = (0.5, 0, −0.5)", "sizes_of_the_largest_moments_within_atomic_spheres_μB": {"Cu": 0.66}}, "structure": {"cell": {"a": 3.779, "b": 9.146, "c": 10.671, "alpha": 113.25, "beta": 95.5, "gamma": 100.26}, "sites": [["Cu", "2i", 0.1837, 0.1029, 0.4054], ["C", "2i", 0.0055, 0.52, 0.1865], ["C", "2i", 0.0733, 0.5393, 0.9579], ["C", "2i", 0.3232, 0.6907, 0.0035], ["N", "2i", 0.1862, 0.5902, 0.778], ["N", "2i", 0.3834, 0.7169, 0.8924], ["H", "2i", 0.1814, 0.6317, 0.265], ["H", "2i", 0.1939, 0.5943, 0.6829], ["H", "2i", 0.4588, 0.7801, 0.1059], ["H", "2i", 0.55, 0.8139, 0.8829], ["Cl", "2i", 0.0783, 0.0404, 0.1771], ["Cl", "2i", 0.2688, 0.1238, 0.6308], ["Cl", "2i", 0.3103, 0.6927, 0.5372]], "relaxed_in": "r²SCAN+rVV10", "starting_structure": "a measured one from the Crystallography Open Database"}, "ground_state": {"method": "r²SCAN+rVV10", "program": "dft", "energy_above_hull_meV_per_atom": 180, "band_gap_eV": 1.27, "magnetic_order": "antiferromagnetic"}, "run_times": {"this_property": ["HSE06 single point with band energies (26 atoms, 30 k-points, bands at 8 k-points, spin-polarised): 53 s on 16 vCPUs (AMD EPYC)."]}}